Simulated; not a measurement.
{"material": "amorphous Si₀.₅Ta₀.₅O₁.₉₃N₀.₂₁ on GaN", "family": "amorphous insulators on GaN and silicon carbide", "design": {"channel": "GaN", "host": "Si", "guest": "Ta", "share": 0.5, "nitrogen": 0.1}, "what": "one cell of amorphous Si₀.₅Ta₀.₅O₁.₉₃N₀.₂₁", "formula": "Ta17N7O66Si17", "method": "Quenched from the melt with the learned potential PET-MAD, which also gave the vibrations, and relaxed with its cell in r²SCAN (our DFT code). The gap with vibrations is from one snapshot, so its difference from the gap at rest is noisy. A gap is at Γ. It passes over one filled level for every 20 anions, and up to as many empty ones that are spread over fewer than ten atoms. The optical permittivity is from r²SCAN in VASP.", "check_against_measurements": {"summary": "Barriers for holes were compared with 18 photoemission values from three groups, mostly of simple oxides on GaN. A change of insulator within one group's values was 0.63 eV off, against 1.03 eV for predicting no change, but among the metal oxides alone it was hardly better than predicting no change. Barriers for electrons failed the same check (1.6 eV off, no better than no change), and oxynitrides, the interface's own dipole and the other properties are unchecked.", "properties": {"barrier for holes": {"bar": "missed, with an error in a change of 0.63 eV, where 0.5 was allowed and predicting no change gives 1.03", "least_change_taken_as_resolved": "0.65 eV"}}, "failed": {"barrier for electrons": "an error in a change of 1.63 eV, against a bar of 0.50 and 1.60 for predicting no change"}}, "known_limit": "Against 12 measured cases on GaN and SiC, ten of this method's conduction edges were within about 0.8 eV, as often high as low. MgO's was about 3 eV too low, and that of an oxide of Al and Ti 1.5 eV too high. So a change in the barrier for electrons between insulators was no better than predicting none.", "caveats": ["By our own rule, a cell is partly crystallised if its cations' strongest Bragg peak is over half a perfect crystal's. Glassy ones have 0.15 to 0.4 of it, and some lie between.", "The hybrid's gaps of these glasses can miss those of real films by about 2 eV either way. Silica's is 9.9 eV against a measured 8.9 (Afanas'ev and Stesmans, 2000), and MgO's barriers on GaN are 2.3 eV for holes and 0.1 for electrons, against a measured 1.2 and 2.8 (Supardan and colleagues, 2019)."], "quench_ps": 13.8, "partly_crystallised": false, "density_g_cm3": 4.426, "optical_permittivity_zz": 2.985, "gap_ev": {"r2scan": 3.679, "hse06": 4.625, "dielectric_dependent_pbe0": 6.119, "dielectric_dependent_pbe0_with_vibrations": 6.288}, "cations": {"Si": {"anions_around": 3.941, "median_bond_angstrom": 1.627}, "Ta": {"anions_around": 5.588, "median_bond_angstrom": 1.947}}, "largest_force_left_ev_angstrom": 0.02, "structure_from_learned_potential": {"lattice_angstrom": [[12.093, 0.0, 0.0], [0.0, 12.093, 0.0], [0.0, 0.0, 12.093]], "sites_fractional": [["O", 0.3337, 0.6501, 0.294], ["O", 0.6125, 0.8141, 0.7785], ["O", 0.1882, 0.1079, 0.441], ["O", 0.3927, 0.1613, 0.5334], ["O", 0.4349, 0.1357, 0.9882], ["O", 0.1898, 0.3317, 0.5794], ["O", 0.4883, 0.0293, 0.3505], ["O", 0.811, 0.2468, 0.3328], ["Ta", 0.1332, 0.7076, 0.564], ["O", 0.7102, 0.6064, 0.0031], ["Ta", 0.4457, 0.1866, 0.3614], ["O", 0.4267, 0.1859, 0.2013], ["N", 0.3334, 0.9893, 0.16], ["Ta", 0.7082, 0.6977, 0.7391], ["Ta", 0.7456, 0.184, 0.6918], ["O", 0.6734, 0.1163, 0.816], ["Si", 0.3025, 0.7562, 0.772], ["O", 0.2315, 0.477, 0.367], ["O", 0.5957, 0.5774, 0.8025], ["O", 0.6768, 0.6841, 0.5949], ["Si", 0.9232, 0.435, 0.0424], ["Si", 0.6921, 0.3029, 0.3099], ["Ta", 0.3703, 0.8144, 0.5258], ["O", 0.6761, 0.3163, 0.174], ["O", 0.2662, 0.1341, 0.711], ["N", 0.5797, 0.2479, 0.3683], ["Si", 0.2934, 0.422, 0.8712], ["O", 0.3758, 0.8249, 0.6818], ["O", 0.1801, 0.8332, 0.2143], ["N", 0.0515, 0.4178, 0.0348], ["Si", 0.0981, 0.1379, 0.3442], ["O", 0.2311, 0.3879, 0.1729], ["O", 0.1274, 0.9523, 0.0513], ["O", 0.0374, 0.8456, 0.8282], ["Ta", 0.6568, 0.9862, 0.5141], ["O", 0.7209, 0.3326, 0.7341], ["Si", 0.5721, 0.9017, 0.0613], ["N", 0.4676, 0.042, 0.736], ["O", 0.7972, 0.5647, 0.7758], ["Si", 0.9548, 0.8396, 0.7223], ["O", 0.8854, 0.1582, 0.7557], ["O", 0.6034, 0.153, 0.5906], ["O", 0.3452, 0.8594, 0.369], ["Ta", 0.4472, 0.9048, 0.2658], ["Ta", 0.617, 0.7577, 0.4546], ["Si", 0.4767, 0.153, 0.6427], ["Si", 0.1948, 0.9624, 0.1699], ["O", 0.9453, 0.9654, 0.6757], ["O", 0.8348, 0.7887, 0.7542], ["O", 0.2257, 0.4509, 0.7587], ["Ta", 0.3638, 0.1564, 0.8463], ["O", 0.5604, 0.9491, 0.9389], ["Si", 0.4743, 0.5804, 0.8649], ["Ta", 0.719, 0.4481, 0.8421], ["O", 0.8489, 0.4738, 0.1466], ["O", 0.6107, 0.4163, 0.9581], ["O", 0.3304, 0.2974, 0.3592], ["O", 0.4989, 0.4987, 0.3746], ["N", 0.6132, 0.5504, 0.1871], ["O", 0.4816, 0.8135, 0.1135], ["O", 0.3417, 0.4755, 0.5668], ["O", 0.1502, 0.5893, 0.1527], ["Ta", 0.1888, 0.6873, 0.2672], ["Si", 0.1672, 0.4684, 0.0843], ["O", 0.4729, 0.6855, 0.4849], ["O", 0.1298, 0.5449, 0.582], ["O", 0.4512, 0.2468, 0.7351], ["O", 0.7501, 0.0572, 0.4062], ["O", 0.1258, 0.0529, 0.243], ["O", 0.6779, 0.6343, 0.3799], ["Si", 0.8445, 0.1521, 0.4208], ["Ta", 0.1475, 0.9431, 0.8989], ["O", 0.1203, 0.2693, 0.3164], ["O", 0.289, 0.6714, 0.5065], ["O", 0.5434, 0.011, 0.138], ["O", 0.9723, 0.1209, 0.3899], ["N", 0.5265, 0.8928, 0.5203], ["O", 0.2562, 0.8305, 0.8724], ["O", 0.5687, 0.8119, 0.3076], ["Ta", 0.7001, 0.4425, 0.0863], ["O", 0.1044, 0.6901, 0.395], ["O", 0.1983, 0.7021, 0.7102], ["Si", 0.9909, 0.0823, 0.7226], ["O", 0.0642, 0.0609, 0.8316], ["Ta", 0.363, 0.5506, 0.4297], ["O", 0.71, 0.9895, 0.6605], ["O", 0.2676, 0.0429, 0.8961], ["O", 0.4919, 0.6283, 0.9895], ["O", 0.9986, 0.7637, 0.6199], ["O", 0.2115, 0.8474, 0.5427], ["Ta", 0.5973, 0.9776, 0.7901], ["Si", 0.2247, 0.356, 0.3026], ["Ta", 0.2075, 0.1797, 0.5809], ["Si", 0.6227, 0.5272, 0.3267], ["O", 0.2915, 0.2885, 0.8886], ["Si", 0.4261, 0.0879, 0.1128], ["O", 0.2505, 0.4877, 0.9796], ["O", 0.6789, 0.8217, 0.0733], ["O", 0.7373, 0.8585, 0.4755], ["O", 0.7056, 0.4284, 0.3548], ["O", 0.8232, 0.1891, 0.55], ["O", 0.421, 0.4596, 0.8556], ["Si", 0.2198, 0.4565, 0.6256], ["O", 0.0629, 0.1436, 0.6271], ["Ta", 0.6036, 0.6748, 0.0857], ["N", 0.8208, 0.4029, 0.9543], ["O", 0.3881, 0.6639, 0.8113]]}, "structure_after_r2scan": {"lattice_angstrom": [[12.025, -0.247, 0.178], [-0.247, 12.23, -0.032], [0.178, -0.032, 12.017]], "sites_fractional": [["O", 0.3301, 0.6529, 0.2992], ["O", 0.6087, 0.8101, 0.7699], ["O", 0.1812, 0.1054, 0.4428], ["O", 0.3901, 0.1643, 0.5314], ["O", 0.4338, 0.1378, 0.9857], ["O", 0.1871, 0.3288, 0.578], ["O", 0.5007, 0.0381, 0.3514], ["O", 0.8166, 0.2674, 0.3466], ["Ta", 0.1327, 0.6977, 0.5712], ["O", 0.7113, 0.6163, 0.9943], ["Ta", 0.4542, 0.1923, 0.3578], ["O", 0.4474, 0.1886, 0.1973], ["N", 0.3361, 0.9941, 0.1659], ["Ta", 0.7031, 0.6945, 0.7348], ["Ta", 0.7459, 0.1668, 0.6987], ["O", 0.6595, 0.1021, 0.8217], ["Si", 0.2997, 0.7483, 0.7796], ["O", 0.2388, 0.4689, 0.3717], ["O", 0.5912, 0.5779, 0.7994], ["O", 0.6818, 0.6929, 0.587], ["Si", 0.9297, 0.4444, 0.0343], ["Si", 0.7013, 0.3213, 0.314], ["Ta", 0.3728, 0.8141, 0.5313], ["O", 0.6926, 0.3322, 0.1762], ["O", 0.2616, 0.1427, 0.7138], ["N", 0.5849, 0.2644, 0.371], ["Si", 0.2912, 0.4157, 0.8734], ["O", 0.3783, 0.8172, 0.6892], ["O", 0.1822, 0.8334, 0.2215], ["N", 0.0523, 0.406, 0.0431], ["Si", 0.0966, 0.1358, 0.3446], ["O", 0.2359, 0.3877, 0.1731], ["O", 0.1295, 0.9469, 0.0576], ["O", 0.0375, 0.836, 0.8333], ["Ta", 0.6529, 0.0012, 0.5068], ["O", 0.7241, 0.3162, 0.7402], ["Si", 0.5569, 0.8999, 0.0495], ["N", 0.4559, 0.0416, 0.7276], ["O", 0.7891, 0.5582, 0.7534], ["Si", 0.9547, 0.8294, 0.7294], ["O", 0.8816, 0.1404, 0.7636], ["O", 0.6012, 0.1524, 0.5866], ["O", 0.3507, 0.8634, 0.3744], ["Ta", 0.4536, 0.9115, 0.2687], ["Ta", 0.625, 0.7679, 0.4518], ["Si", 0.4733, 0.1531, 0.6389], ["Si", 0.1968, 0.9609, 0.1749], ["O", 0.9469, 0.9527, 0.6812], ["O", 0.8324, 0.7808, 0.7672], ["O", 0.2242, 0.4415, 0.7618], ["Ta", 0.3623, 0.1579, 0.8459], ["O", 0.5245, 0.9347, 0.9271], ["Si", 0.4701, 0.5776, 0.8653], ["Ta", 0.7228, 0.4422, 0.8338], ["O", 0.8552, 0.4996, 0.1319], ["O", 0.6162, 0.4189, 0.9578], ["O", 0.3352, 0.2927, 0.3516], ["O", 0.503, 0.5102, 0.3748], ["N", 0.617, 0.5575, 0.1826], ["O", 0.4739, 0.8136, 0.1204], ["O", 0.3428, 0.4775, 0.5693], ["O", 0.1506, 0.5832, 0.1568], ["Ta", 0.1874, 0.6868, 0.2681], ["Si", 0.1683, 0.464, 0.0889], ["O", 0.4774, 0.6953, 0.4836], ["O", 0.1293, 0.5367, 0.5884], ["O", 0.455, 0.2458, 0.7348], ["O", 0.7409, 0.07, 0.3859], ["O", 0.125, 0.0501, 0.2448], ["O", 0.684, 0.652, 0.3686], ["Si", 0.8403, 0.1581, 0.4163], ["Ta", 0.1476, 0.9356, 0.9036], ["O", 0.1234, 0.2657, 0.3173], ["O", 0.2919, 0.6694, 0.5143], ["O", 0.5454, 0.0117, 0.1259], ["O", 0.9662, 0.1227, 0.3838], ["N", 0.5273, 0.9005, 0.5234], ["O", 0.254, 0.8234, 0.8802], ["O", 0.5753, 0.8257, 0.3068], ["Ta", 0.705, 0.4557, 0.0827], ["O", 0.1075, 0.6803, 0.4011], ["O", 0.1942, 0.695, 0.7174], ["Si", 0.9903, 0.0698, 0.7305], ["O", 0.0624, 0.0499, 0.8385], ["Ta", 0.364, 0.5538, 0.4315], ["O", 0.7044, 0.9963, 0.6574], ["O", 0.2695, 0.0352, 0.8898], ["O", 0.4892, 0.6259, 0.9907], ["O", 0.9967, 0.7517, 0.627], ["O", 0.2128, 0.8395, 0.5511], ["Ta", 0.5782, 0.969, 0.7805], ["Si", 0.2306, 0.3522, 0.3024], ["Ta", 0.2049, 0.1795, 0.5819], ["Si", 0.6279, 0.5402, 0.3229], ["O", 0.2877, 0.2844, 0.8945], ["Si", 0.4316, 0.0899, 0.1108], ["O", 0.2502, 0.4862, 0.9801], ["O", 0.668, 0.8295, 0.0505], ["O", 0.7387, 0.8771, 0.4719], ["O", 0.712, 0.448, 0.3547], ["O", 0.8208, 0.1741, 0.5516], ["O", 0.4209, 0.4544, 0.8557], ["Si", 0.219, 0.4515, 0.6282], ["O", 0.0599, 0.1366, 0.6333], ["Ta", 0.604, 0.6797, 0.0786], ["N", 0.8296, 0.4177, 0.9428], ["O", 0.3801, 0.6552, 0.8172]]}, "run_times": ["r²SCAN and HSE06 on the channel's crystal in our DFT code (4 atoms): 11 s on 16 vCPUs (Intel Xeon).", "melt, quench and vibrations of the glass with PET-MAD, 6 runs (107 atoms): 2,102 to 2,209 s each on 4 vCPUs (AMD EPYC).", "r²SCAN relaxation of the glass in our DFT code, 6 runs (107 atoms): 176 to 230 s each on 16 vCPUs (AMD EPYC, Intel Xeon).", "levels of the glass in our DFT code, once with HSE06 and twice with dielectric-dependent PBE0, 6 runs (107 atoms): 232 to 495 s each on 16 vCPUs (AMD EPYC, Intel Xeon).", "melt and quench of the insulator on the channel with PET-MAD, 10 runs (290 atoms): 1,155 to 1,581 s each on 16 vCPUs (AMD EPYC).", "r²SCAN relaxation of the stack in our DFT code, 10 runs (380 atoms): 465 to 951 s each on 16 vCPUs (AMD EPYC, Intel Xeon)."]}